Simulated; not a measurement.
{"formula": "Ba2MgZnSb4", "space_group": "I-4m2", "property": "plasma frequency and Fermi velocity", "method": {"name": "r²SCAN+rVV10", "program": "The DFT code and BoltzTraP2 26.3.1", "known_error": "In our tests on 28 metals, its plasma frequencies missed the measured ones by 13% in the median and were mostly too high, most of all in the magnets Fe and FeSn, at 1.7 and 2.6 times the measured."}, "notes": ["BoltzTraP2 interpolated the bands from 11448 irreducible k-points. The sums over the Fermi surface are at 300 K, without spin–orbit coupling. The plasma frequency is Drude's, unscreened. All electrons are taken to have one mean free path λ, which isn't calculated. Correlations that make electrons heavier are left out."], "caution": "Some of these results are doubtful; see the notes after them.", "values": {"plasma_frequency_eV": 3.2, "rms_fermi_velocity_1e5_m_per_s": 10.4, "resistivity_times_mean_free_path_1e-16_ohm_m2": 59.7, "lowest_plasma_frequency_eV": 0.38, "highest_plasma_frequency_eV": 3.91, "resistivity_times_mean_free_path_along_best_axis_1e-16_ohm_m2": 40.4, "resistivity_times_mean_free_path_along_worst_axis_1e-16_ohm_m2": null}, "structure": {"cell": {"a": 4.476, "c": 24.607}, "sites": [["Ba", "4e", 0, 0, 0.1125], ["Mg", "2c", 0, 0.5, 0.25], ["Zn", "2d", 0, 0.5, 0.75], ["Sb", "4e", 0, 0, 0.319], ["Sb", "4f", 0, 0.5, 0.5003]], "relaxed_in": "r²SCAN+rVV10", "starting_structure": "a calculated one from the Open Quantum Materials Database"}, "ground_state": {"method": "r²SCAN+rVV10", "program": "dft", "energy_above_hull_meV_per_atom": 4, "magnetic_order": "none"}, "notes_on_the_results": {"notes": ["The plasma frequency is 3.91 eV in the ab plane and 0.38 along c, with a root mean square of 3.20. On their own k-mesh, these sums have 0.11 states per eV and atom at the Fermi level.", "The resistivity times λ is 40.4 × 10⁻¹⁶ Ω m² in the ab plane and 1400 along c, with a harmonic mean of 59.7. A product of over 999 isn't given as a value, since it is only rough, and the k-mesh's noise can make it far too low.", "These figures aren't quite converged: between the two densest k-meshes that were used, the lowest, the middle and the highest plasma frequency differ by 0.02, 0.22 and 0.22 eV, and their root mean square by 6%.", "The remaining notes are on the crystal's structure and ground state.", "Spin–orbit coupling takes the ground state's density of states at the Fermi level from 0.12 to 0.01 per eV per atom."]}, "run_times": {"this_property": ["r²SCAN+rVV10 single point with band energies (8 atoms, 243 k-points, bands at 40 k-points): 26 s on 4 vCPUs (AMD EPYC).", "r²SCAN+rVV10 single point with band energies, 16 runs (8 atoms, 243 k-points): from 11 s (bands at 108 k-points) to 2.7 min (bands at 2,862 k-points) on 16 vCPUs (AMD EPYC), summing to 17 min.", "BoltzTraP2, band interpolation and Boltzmann transport, 5 runs (8 atoms, 3 bands): from 4 s (40 irreducible k-points) to 17 s (1,380 irreducible k-points) on 4 vCPUs, summing to 42 s.", "BoltzTraP2, band interpolation and Boltzmann transport, 2 runs (8 atoms, 3 bands): 77 s (3,927 irreducible k-points) and 11 min (11,448 irreducible k-points) on 32 vCPUs.", "Together these used 11 vCPU-hours."]}}